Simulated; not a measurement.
{"formula": "RbFe(SeO4)2", "space_group": "P321", "property": "magnetic ground state among collinear orders", "method": {"name": "r²SCAN+U (U = 2.5 eV on Fe)", "program": "dft", "known_error": "On oxides and halides with a U in our tests, it told rightly whether a magnet has a net moment or is an antiferromagnet in 158 of 184, missed measured ordered moments by 0.3 μB on average, and gave an order to 10 of 11 that really have none. Its competing phases and elements may have used one too. Put on one zero, their energies agreed within 0.13 meV per atom in nine of ten, but about one magnetic run in fifty ended in another state."}, "notes": ["The moments are spins alone, and a site's is that within a sphere whose radius is about 0.4 of its atom's shortest bond.", "A label such as O1 counts that element's sites, in the structure's order.", "A real form can lie above another if it is made at high pressure or temperature. DFT can also misrank two forms, as r²SCAN puts rutile above anatase, and hcp Co above bcc.", "In our tests on oxides, the gap in r²SCAN with a U missed measured ones by 0.5 eV on average, and was about as often too wide as too narrow."], "caution": "Some of these results are doubtful; see the notes after them.", "values": {"magnetic_order": "ferromagnetic", "kind_of_order_is_decided_in_this_method": false, "net_moment_μB_per_formula_unit": 5.0, "magnetisation_T": 0.3, "site_moments_μB": {"Fe": 4.06, "O1": 0.04, "O2": 0.07}, "list_of_orders": [{"order": "spins opposed in none of the Fe–Fe pairs at 5.11 Å and all at 8.52 Å", "energy_meV_per_magnetic_atom": 0.0}, {"order": "parallel spins", "energy_meV_per_magnetic_atom": 0}, {"order": "spins opposed in 1/3 of the Fe–Fe pairs at 5.11 Å and none at 8.52 Å", "energy_meV_per_magnetic_atom": 1.3}, {"order": "spins opposed in 2/3 of the Fe–Fe pairs at 5.11 Å and none at 8.52 Å", "energy_meV_per_magnetic_atom": 2.7}]}, "structure": {"cell": {"a": 5.11, "c": 8.518}, "sites": [["Rb", "1a", 0, 0, 0], ["Fe", "1b", 0, 0, 0.5], ["Se", "2d", "1/3", "2/3", 0.2847], ["O", "2d", "1/3", "2/3", 0.095], ["O", "6g", 0.0699, 0.7384, 0.3478]], "relaxed_in": "r²SCAN+U (U = 2.5 eV on Fe)", "starting_structure": "a calculated one from the Materials Project"}, "ground_state": {"method": "r²SCAN+U", "program": "dft", "energy_above_hull_meV_per_atom": 48}, "notes_on_the_results": {"notes": ["By their coarse meshes of k-points, the list's energies can be several meV off.", "The crystal lies 48 meV per atom above another structure of this formula, one from Alexandria in space group R-3.", "The magnetic order is undecided, since the lowest states are too close to rank with confidence. One of them has opposed spins and no net moment, and the values are for another.", "This is the lowest state found from six collinear starts. The list's distances and energies, per Fe, are from rougher runs with fewer k-points, on the structure relaxed from parallel spins. With the full k-points, and relaxed only where that promised a gain, the best other state lies within 0.1 meV per Fe of it. The list leaves out further states, from +2.7 up."]}}